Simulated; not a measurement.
{"material": "amorphous Sb₃₀Si₁₀Se₆₀", "family": "selector and phase-change alloys", "design": {"base": "Se", "second": "Si", "second_percent": 10, "third": "Sb", "third_percent": 30, "fourth": null, "fourth_percent": 0}, "nominal_atomic_percent": {"Sb": 30.0, "Se": 60.0, "Si": 10.0}, "method": "A learned potential (a NEP) cooled 6 melts of about 100 atoms (starting temperature 1200 K) at 0.7 K/ps, under 0.3 GPa, and another, PET-MAD, annealed them. r²SCAN+rVV10 then relaxed each glass's atoms and volume at 0 K. The melts were cooled under a load, which was chosen to bring six trial glasses near their measured densities. So fast a quench leaves more disorder than a real glass has, and the composition may really crystallise or unmix. VASP then calculated the cells in r²SCAN+rVV10 at one k-point, without spin. A cell counts as relaxed if no force is over 0.15 eV/Å. A learned potential proposes how the ions follow a strain or a field, and directions in which it slides are pinned. That can leave one cell's modulus a fifth too high. The moduli are Voigt's averages, an upper bound. Neighbours are counted within 0.4 Å of the sum of their covalent radii but not across four-membered rings, and their means are over the atoms. The mean bond length averages each kind of bond's median. The formation energy is from the elements' crystals and molecules, whose runs had their own cutoff and k-meshes, with no correction. The electrons' responses are plain r²SCAN's. The spectrum is of independent electrons on a finer mesh, with the empty bands raised by HSE06's shift. Tauc's line is fitted where α is 100,000 to 400,000 per cm. The index is at 1550 nm, from that spectrum alone. The index leaves out the defects' absorption, below the Tauc gap or under 0.25 eV in r²SCAN. A nearly gapless cell's index can be a fifth from the others'.", "check_against_measurements": {"summary": "Against measurements on chalcogenide films and glasses, this method's mean error, and its root-mean-square error in a change, were: density 3% low and 4% (32 cases, and 1 with no value); Young's modulus 14% low and 20% (32 cases); index 7% high and 11% (18 cases); dielectric constant κ 4% high and 24% (8 cases, and 2 with no value); Tauc gap 22% low and 29% (27 cases). Over amorphous materials of all sorts, they were 1% high and 2% for 50 bond lengths, and 1% high and 13% for 53 coordination numbers. Between like materials the Tauc gap did no better than predicting no change. There were too few cases to judge dielectric constant κ. No formation energy or thermal conductivity was compared.", "properties": {"density": {"bar": "met", "least_change_taken_as_resolved": "10%"}, "Young's modulus": {"bar": "missed, with an error in a change of 20%, against a bar of 13% and 44% for predicting no change", "least_change_taken_as_resolved": "22%"}, "refractive index": {"bar": "missed, with an error in a change of 11%, against a bar of 3.5% and 22% for predicting no change", "least_change_taken_as_resolved": "13%"}, "mean bond length": {"bar": "missed, with an error in a change of 2.7% among films, against a bar of 2% and 22% for predicting no change", "least_change_taken_as_resolved": "4%"}, "mean coordination number": {"bar": "missed, with an error in a change of 13% (15% among films), against a bar of 10% and 69% for predicting no change", "least_change_taken_as_resolved": "17%"}}, "failed": {"Tauc gap, between like materials": "an error in a change of 29%, against a bar of 9% and 24% for predicting no change"}}, "remarks": ["Tauc's line is fitted to the cells' mean r²SCAN spectrum of independent electrons, raised by that much, where α is 100,000 to 400,000 cm⁻¹."], "density_g_per_cm3": {"mean": 4.677, "standard_error": 0.032, "cells": 6}, "youngs_modulus_gpa": {"mean": 18.399, "standard_error": 1.143, "cells": 6}, "refractive_index": {"mean": 2.923, "standard_error": 0.032, "cells": 4}, "static_dielectric_constant": {"mean": 17.705, "standard_error": 1.779, "cells": 3}, "tauc_gap_ev": {"mean": 1.572, "standard_error": 0.031, "cells": 4}, "mean_coordination": {"mean": 2.573, "standard_error": 0.019, "cells": 6}, "mean_bond_length_angstrom": {"mean": 2.545, "standard_error": 0.005, "cells": 6}, "formation_energy_ev_per_atom": {"mean": -0.247, "standard_error": 0.004, "cells": 6}, "reuss_lower_bound_on_youngs_modulus_gpa": 16.137, "neighbours": {"Sb": {"Sb": {"number": 0.322, "median_distance_angstrom": 2.947}, "Se": {"number": 2.794, "median_distance_angstrom": 2.645}}, "Se": {"Sb": {"number": 1.397, "median_distance_angstrom": 2.645}, "Si": {"number": 0.667, "median_distance_angstrom": 2.286}}, "Si": {"Se": {"number": 4.0, "median_distance_angstrom": 2.286}}}, "spectrum": {"note": "Near and below the gap it includes the defect states that so fast a quench leaves.", "photon_energy_ev": [0.6, 1.1, 1.6, 2.1, 2.6, 3.1, 3.6, 4.1, 4.6], "epsilon_2": [1.329, 0.632, 0.716, 2.606, 6.598, 9.522, 10.801, 10.766, 9.938]}, "notes_on_the_results": {"remarks": ["Cell 1 gave no response to a field. Its ε∞ was very uneven or far too large, as a level in the gap can make it, and is left out.", "HSE06's highest filled and lowest empty levels at Γ, which may be a defect's, lie 0.80, 1.61, 1.64, 1.42 eV apart in the cells. It puts the six levels on each side of the gap 0.41 eV further apart, on average, than r²SCAN does.", "The cells' own indices are 2.894, 2.884, 3.018, 2.895, and those cells' mean density is 4.664 g/cm³."]}, "run_times": ["melt and quench on a learned NEP in LAMMPS, and an anneal on PET-MAD-S 1.6, 6 runs (100 atoms): 1,024 to 1,737 s each on 4 vCPUs (AMD EPYC).", "r²SCAN+rVV10 relaxation in VASP, 6 runs (100 atoms): 1,079 to 2,286 s each on 16 vCPUs (AMD EPYC, Intel Xeon).", "r²SCAN response to a field in VASP, 4 runs (100 atoms): 1,069 to 3,049 s each on 16 vCPUs (AMD EPYC, Intel Xeon).", "r²SCAN+rVV10 force constants in VASP, with no result: 327 s on 16 vCPUs (AMD EPYC).", "r²SCAN+rVV10 elastic constants in VASP, 6 runs (100 atoms): 741 to 1,236 s each on 16 vCPUs (AMD EPYC, Intel Xeon).", "HSE06 levels in VASP, 4 runs (100 atoms): 178 to 318 s each on 16 vCPUs (AMD EPYC, Intel Xeon).", "r²SCAN optical spectrum in VASP, 4 runs (100 atoms): 430 to 716 s each on 16 vCPUs (AMD EPYC).", "r²SCAN+rVV10 force constants in VASP, 3 runs (100 atoms): 452 to 773 s each on 16 vCPUs (AMD EPYC, Intel Xeon)."]}